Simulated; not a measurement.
{"formula": "YTiSbO6", "space_group": "P-31c", "property": "Bader charges", "method": {"name": "r²SCAN, with Bader's analysis of the density", "program": "our DFT code", "known_error": "In our tests on over 100 crystals, our DFT code's and VASP's mean charges of an element differed by 0.01 e in the median, and by about 0.3 e at most, in perchlorates, where our DFT code's match a calculation with all the electrons."}, "notes": ["A Bader charge is not an oxidation state: in a salt it's usually smaller, and in an alloy it also counts how the atoms share the space.", "Our own script averages the atoms' charges, and gives any maximum of the density on a bond between two like atoms of a non-metal or metalloid to those atoms.", "The values leave out spin–orbit coupling.", "The remaining notes are on the crystal's structure and ground state.", "In a wide-gap oxide of Ti, V, Nb, Ta, Mo or W, the gap in r²SCAN is typically 0 to 15% below the measured edge of absorption, by our tests."], "values": {"mean_charges_e": {"Y": 2.36, "Ti": 2.36, "Sb": 3.08, "O": -1.3}, "mean_basin_volumes_Å3": {"Y": 12.9, "Ti": 6.8, "Sb": 8.8, "O": 14.0}}, "structure": {"cell": {"a": 5.17, "c": 9.718}, "sites": [["Y", "2b", 0, 0, 0], ["Ti", "2c", "1/3", "2/3", 0.25], ["Sb", "2d", "2/3", "1/3", 0.25], ["O", "12i", 0.002, 0.3626, 0.1392]], "relaxed_in": "r²SCAN", "starting_structure": "a calculated one from the Alexandria database"}, "ground_state": {"method": "r²SCAN", "program": "our DFT code", "energy_above_hull_meV_per_atom": 20, "magnetic_order": "none"}, "run_times": {"this_property": ["Our DFT code, r²SCAN single point with Bader charges (18 atoms, 196 k-points): 18 s on 4 vCPUs (AMD EPYC)."]}}